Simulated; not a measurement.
{"formula": "VTe5", "space_group": "Cmcm", "property": "relaxed structure and formation energy", "method": {"name": "r²SCAN+rVV10", "program": "dft", "known_error": "On layered crystals in our tests, it missed measured formation enthalpies by 0.08 eV per atom and volumes by 1.9% on average. Its competing phases and elements may have used any of our builds. Put on one zero, their energies agreed within 0.13 meV per atom in nine of ten, but about one magnetic run in fifty ended in another state."}, "notes": ["A learned potential took the relaxation's first steps, and DFT finished it. No distortion of lower symmetry was looked for, except any that an order of spins or orbitals brings, so the crystal may be unstable against one.", "The values with spin–orbit coupling rest on a further run, with no atom moved and the spins started along c. All the others leave it out.", "The hull is built from a list of measured and predicted phases of these elements, in the same method. Most of those were relaxed by a learned potential and then loosely by DFT, which in a few left the potential's cell as it was.", "In our tests the cohesive energies of 22 transition metals missed by 0.4 eV per atom on average, and a compound carries its elements' errors in proportion.", "The states at the Fermi level are averaged over about 0.1 eV.", "A label such as Te1 counts that element's sites, in the structure's order.", "The formation energy is relative to bcc V and trigonal Te.", "Our list of phases has no other structure of this formula, so none was compared.", "r²SCAN+rVV10 can give a metal moments that are too large, or that the real one lacks, and can choose the wrong order."], "structure": {"cell": {"a": 3.93, "b": 14.374, "c": 13.433}, "sites": [["V", "4c", 0, 0.1874, 0.25], ["Te", "4c", 0, 0.8297, 0.25], ["Te", "8f", 0, 0.2896, 0.0701], ["Te", "8f", 0, 0.4246, 0.6509]], "relaxed_in": "r²SCAN+rVV10", "before_relaxation": {"source": "a calculated one from the Open Quantum Materials Database", "space_group": "Cmcm", "cell": {"a": 3.937, "b": 14.657, "c": 13.595}, "sites": [["V", "4c", 0, 0.188, 0.25], ["Te", "4c", 0, 0.8268, 0.25], ["Te", "8f", 0, 0.2884, 0.0717], ["Te", "8f", 0, 0.4201, 0.6513]]}}, "values": {"formation_energy_eV_per_atom": -0.201, "energy_above_hull_meV_per_atom": 73, "cohesive_energy_eV_per_atom": 3.11, "band_gap_eV": 0.0, "states_at_fermi_level_per_eV_per_atom": 0.12, "unenhanced_sommerfeld_coefficient_mJ_per_K2_per_mol_of_atoms": 0.28, "density_g_per_cm3": 6.03, "volume_Å3_per_atom": 31.62, "magnetic_order": "antiferromagnetic", "kind_of_order_is_decided_in_this_method": true, "net_moment_μB_per_formula_unit": 0.0, "formation_energy_with_spin_orbit_eV_per_atom": -0.196, "band_gap_with_spin_orbit_eV": 0.0, "states_at_fermi_level_with_spin_orbit_per_eV_per_atom": 0.13, "dimensions_of_bonding": 2, "is_polar": false, "nearest_neighbours_Å": {"Te–Te": 2.66, "V–Te": 2.83}, "neighbours": {"V": "8 Te (2 at 2.83, 2 at 2.84 and 4 at 2.87 Å)", "Te1": "2 V at 2.84 Å (88° apart) and 4 Te at 3.17 Å", "Te2": "1 V at 2.83 Å and 4 Te (2 at 2.95 and 2 at 3.17 Å)", "Te3": "1 Te at 2.66 Å and 2 V at 2.87 Å"}, "shortest_distances_of_other_pairs_Å": {"V–V": 3.93}, "lowest_mixture_of_other_formulas": [{"formula": "VTe2", "space_group": "Pa-3", "share_of_atoms": 0.5, "formation_energy_eV_per_atom": -0.547, "structure_is_by_analogy": true}, {"formula": "Te", "share_of_atoms": 0.5}], "energy_above_that_mixture_meV_per_atom": 73}, "notes_on_the_results": {"notes": ["Through its 8 Te, V shares faces with 2 V.", "The strongest bonds, judged by their lengths, form layers, and the shortest contact between those is Te–Te at 4.25 Å.", "The relaxed crystal is itself among the listed phases, one from OQMD.", "It has no gap, as the valence and conduction bands overlap, by at least 0.31 eV.", "With spin–orbit coupling it has no gap, as the valence and conduction bands overlap by at least 0.22 eV. Without it there is none, as they overlap by at least 0.31 eV. The two overlaps come from different k-points, so a change in them needn't all be the coupling's."]}, "run_times": {"relaxation_and_ground_state": ["The learned potential PET-OMat, first guess at the structure, which DFT may not use (12 atoms): 8 s on 4 vCPUs (AMD EPYC).", "r²SCAN+rVV10 single point, 7 runs: from 17 s (12 atoms, 24 k-points, spin-polarised) to 1.9 min (12 atoms, 180 k-points, spin-polarised, light settings) on 4 vCPUs, summing to 5.3 min.", "r²SCAN+rVV10 single point, 2 runs (24 atoms, 90 k-points, spin-polarised, light settings): 14 to 23 s each on 16 vCPUs.", "r²SCAN+rVV10 single point (24 atoms, 80 k-points, spin-polarised, light settings): 3 s on one H100 GPU.", "r²SCAN+rVV10 relaxation (12 atoms, 135 k-points, spin-polarised, 9 steps): 2.2 min on 4 vCPUs (Intel Xeon 6975P-C).", "r²SCAN+rVV10 relaxation (12 atoms, 240 k-points, spin-polarised, 4 steps): 25 s on 16 vCPUs (AMD EPYC).", "r²SCAN+rVV10 relaxation (24 atoms, 120 k-points, spin-polarised, 7 steps): 7 s on one H100 GPU.", "r²SCAN+rVV10 single point with band energies (24 atoms, 120 k-points, bands at 78 k-points, spin-polarised): 66 s on 16 vCPUs (AMD EPYC).", "r²SCAN+rVV10 single point with band energies, 2 runs (24 atoms, 120 k-points, spin-polarised): 4 s (bands at 23 k-points) and 5 s (bands at 6 k-points) on one H100 GPU.", "r²SCAN+rVV10 single point with density of states (24 atoms, 32 k-points, 256-point k-mesh for the density of states, spin-polarised): 4 s on one H100 GPU.", "r²SCAN+rVV10+SOC single point with density of states (24 atoms, 32 k-points, 256-point k-mesh for the density of states): 20 min on 16 vCPUs (AMD EPYC).", "r²SCAN+rVV10+SOC single point with band energies (24 atoms, 32 k-points, bands at 12 k-points): 41 s on one H100 GPU.", "Together these used 6.5 vCPU-hours and 64 s of an H100."]}}